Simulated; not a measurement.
{"formula": "RhSeF", "space_group": "P3m1", "property": "phonon spectrum", "method": {"name": "harmonic phonons by finite displacements in r²SCAN+rVV10", "program": "The DFT code for the forces and phonopy 4.13 for the interpolation, with our own scripts for the force constants and sums", "known_error": "In our tests of r²SCAN on insulators without moments, the highest optical frequency at Γ, without any longitudinal shift, was typically 1.3% from the measured one (91 crystals) and the entropy at 298 K 1.2% (62), with nine in ten within about 6 and 4%, but one soft polar mode was 30% too low."}, "notes": ["The force constants are from frozen waves at 8 distinct wavevectors, on a superlattice that is at least 9 Å across.", "The LO–TO splitting is from Born charges and ε∞ found by perturbation theory with r²SCAN.", "The optical frequencies at Γ are without the shift of the longitudinal modes.", "The sums over the modes are given whether or not the crystal survives to each temperature, and leave out anharmonicity and thermal expansion.", "An instability between the calculated wavevectors could be missed, as could a weak one to a uniform strain.", "The Debye temperature is that of a Debye spectrum with the same mean frequency, and can lie far from the usual one, which rests on the sound waves.", "The dispersion's lines are in the reciprocal axes of the conventional cell, and run from Γ up to the wave that doubles the primitive cell. A point with * is interpolated, which is least sure for the lowest branches, and can make a real mode imaginary. At ζ = 0 the longitudinal modes have their shift for that direction. On a superlattice under 10 Å across, a low mode with * can be off by half or more, as one was in our test of HfVGe."], "caution": "Some of these results are doubtful; see the notes after them.", "structure": {"cell": {"a": 3.394, "c": 4.834}, "sites": [["Rh", "1a", 0, 0, 0], ["Se", "1b", "1/3", "2/3", 0.2677], ["F", "1c", "2/3", "1/3", 0.7602]], "relaxed_in": "r²SCAN+rVV10", "starting_structure": "a calculated one from the Open Quantum Materials Database"}, "values": {"has_imaginary_modes": false, "highest_frequency_cm-1": 376, "optical_frequencies_at_gamma_cm-1": [213, 213, 277, 289, 289, 352], "highest_longitudinal_frequency_at_gamma_cm-1": 365, "frequencies_at_zone_boundary_cm-1": {"A": [39, 39, 64, 212, 212, 289, 298, 298, 376], "L": [117, 124, 173, 205, 228, 252, 267, 294, 319], "M": [122, 127, 178, 208, 222, 252, 276, 287, 326]}, "dispersion_cm-1": {"(ζ, 0, 0)": {"ζ = 0": [0, 0, 0, 213, 271, 277, 289, 296, 352], "ζ = 1/8*": [24, 36, 71, 217, 267, 273, 284, 296, 346], "ζ = 1/4": [60, 80, 132, 218, 252, 269, 277, 294, 333], "ζ = 3/8*": [99, 115, 172, 211, 233, 256, 276, 288, 327], "ζ = 1/2": [122, 127, 178, 208, 222, 252, 276, 287, 326]}, "(ζ, ζ, 0)": {"ζ = 0": [0, 0, 0, 213, 271, 277, 289, 296, 352], "ζ = 1/6*": [56, 104, 143, 229, 243, 261, 275, 293, 327], "ζ = 1/4": [95, 149, 159, 215, 234, 254, 265, 289, 313], "ζ = 1/3*": [117, 140, 175, 209, 234, 253, 253, 287, 306], "ζ = 1/2": [122, 127, 178, 208, 222, 252, 276, 287, 326]}, "(0, 0, ζ)": {"ζ = 0": [0, 0, 0, 213, 213, 289, 289, 307, 365], "ζ = 1/8*": [15, 15, 24, 213, 213, 290, 290, 304, 367], "ζ = 1/4*": [28, 28, 44, 212, 212, 293, 293, 298, 371], "ζ = 3/8*": [36, 36, 58, 212, 212, 292, 296, 296, 375], "ζ = 1/2": [39, 39, 64, 212, 212, 289, 298, 298, 376]}}, "density_of_states": {"bin_width_cm-1": 20, "percent_of_modes": [0, 1, 3, 3, 4, 7, 5, 4, 6, 0, 7, 12, 10, 13, 13, 4, 5, 1, 0]}, "mean_frequency_cm-1": 216, "mean_frequency_by_element_cm-1": {"Rh": 198, "Se": 208, "F": 241}, "debye_temperature_of_the_mean_frequency_K": 414, "widest_gap_cm-1": 22, "branch_groups": [{"branches": 3, "range_cm-1": [0, 182], "kinetic_energy_percent": {"Rh": 51, "Se": 42}}, {"branches": 6, "range_cm-1": [204, 376], "kinetic_energy_percent": {"F": 46, "Se": 29, "Rh": 25}}], "zero_point_energy_meV_per_atom": 40.1, "vibrational_free_energy_meV_per_atom": {"50 K": 40, "100 K": 37, "200 K": 23, "298 K": -1, "600 K": -117, "1000 K": -329}, "vibrational_entropy_J_per_K_mol_atoms": {"50 K": 2.3, "100 K": 7.8, "200 K": 19.3, "298 K": 27.9, "600 K": 44.4, "1000 K": 56.9}, "isochoric_heat_capacity_J_per_K_mol_atoms": {"50 K": 4.5, "100 K": 12.2, "200 K": 20.1, "298 K": 22.6, "600 K": 24.3, "1000 K": 24.7}, "isochoric_specific_heat_at_298_K_J_per_g_K": 0.337, "mean_on_site_force_constant_N_per_m": {"Rh": 292, "Se": 236, "F": 68}, "rms_displacement_along_one_axis_at_298_K_Å": {"Rh": 0.084, "Se": 0.087, "F": 0.113}, "rms_displacement_along_one_axis_at_0_K_Å": {"Rh": 0.035, "Se": 0.038, "F": 0.064}, "rms_displacement_by_axis_at_298_K_Å": {"Rh": {"c": 0.103, "perpendicular to c": 0.073}, "Se": {"c": 0.104, "perpendicular to c": 0.077}, "F": {"c": 0.112, "perpendicular to c": 0.113}}}, "ground_state": {"method": "r²SCAN+rVV10", "program": "dft", "energy_above_hull_meV_per_atom": 0, "magnetic_order": "none"}, "notes_on_the_results": {"notes": ["The zone's boundary is listed only where a wave doubles the cell. The softest mode there has 54% of its kinetic energy on Rh and 40% on Se, and moves the atoms mostly perpendicular to c.", "The displacements are rough, since they rest on long waves that slide layers, chains or molecules past one another.", "The remaining notes are on the crystal's structure and ground state.", "In our tests on compounds of Rh, Ir, Pd, Pt or Au with oxygen or a halogen, so narrow a gap in r²SCAN+rVV10 was typically 45 to 65% narrower than HSE06's, which may itself be too wide."]}, "run_times": {"this_property": ["r²SCAN+rVV10 single point, 7 runs (3 atoms, 1,152 k-points): 12 to 25 s each on 4 vCPUs (AMD EPYC), summing to 2.5 min.", "r²SCAN+rVV10 single point, 37 runs: from 9 s (6 atoms, 576 k-points) to 24 s (12 atoms, 288 k-points) on 16 vCPUs (AMD EPYC), summing to 10 min.", "r²SCAN DFPT permittivity and Born charges with their ground state (3 atoms, 384 k-points, further k-points of its own for the field's response): 13 s on 4 vCPUs (AMD EPYC).", "phonopy, phonon spectrum and thermal properties from given force constants (3 atoms): 2 s on 4 vCPUs (AMD EPYC).", "phonopy, phonon density of states from given force constants (3 atoms): 2 s on 4 vCPUs (AMD EPYC).", "phonopy, phonon dispersion from given force constants (3 atoms): 2 s on 4 vCPUs (AMD EPYC).", "Together these used 2.9 vCPU-hours."]}}